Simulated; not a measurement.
{"formula": "RbGe2Br5", "space_group": "Cmcm", "property": "electric field gradients and quadrupole couplings", "method": {"name": "r²SCAN+rVV10", "program": "dft", "known_error": "In our tests on 74 crystals, 83 quadrupole couplings of various elements lay typically 10% from the measured ones, and within 25% four times in five, though small ones can be far off."}, "notes": ["The gradients are for atoms at rest. Vzz is the tensor's principal value of largest size. A coupling is the size of eQVzz/h, for the isotope's tabulated quadrupole moment Q (Stone, IAEA, INDC(NDS)-0833, 2021). A site's number counts its element's sites in the structure's order.", "The remaining notes are on the crystal's structure and ground state.", "The gap of a halide in r²SCAN+rVV10 is typically 25 to 35% too narrow, by our tests."], "caution": "Some of these results are doubtful; see the notes after them.", "values": {"sites": {"Rb": {"Vzz_1e21_V_per_m2": 0.93, "asymmetry": 0.09, "isotope": "87Rb", "quadrupole_coupling_size_MHz": 3.02, "highest_NQR_line_MHz": 1.51}, "Ge": {"Vzz_1e21_V_per_m2": -2.86, "asymmetry": 0.63, "isotope": "73Ge", "quadrupole_coupling_size_MHz": 13.5, "highest_NQR_line_MHz": 2.18}, "Br1": {"Vzz_1e21_V_per_m2": 26.5, "asymmetry": 0.28, "Vzz_axis": "along c", "isotope": "79Br", "quadrupole_coupling_size_MHz": 198, "highest_NQR_line_MHz": 100}, "Br2": {"Vzz_1e21_V_per_m2": 29.0, "asymmetry": 0.49, "Vzz_axis": "along a (towards a neighbouring Ge)", "isotope": "79Br", "quadrupole_coupling_size_MHz": 217, "highest_NQR_line_MHz": 113}, "Br3": {"Vzz_1e21_V_per_m2": -19.6, "asymmetry": 0.88, "Vzz_axis": "along a", "isotope": "79Br", "quadrupole_coupling_size_MHz": 146, "highest_NQR_line_MHz": 81.9}}}, "structure": {"cell": {"a": 5.558, "b": 12.369, "c": 14.545}, "sites": [["Rb", "4c", 0, 0.008, 0.25], ["Ge", "8f", 0, 0.3588, 0.0652], ["Br", "4c", 0, 0.2967, 0.25], ["Br", "8f", 0, 0.1467, 0.5531], ["Br", "8f", 0, 0.441, 0.6164]], "relaxed_in": "r²SCAN+rVV10", "starting_structure": "a calculated one from the Alexandria database"}, "ground_state": {"method": "r²SCAN+rVV10", "program": "dft", "energy_above_hull_meV_per_atom": 29, "magnetic_order": "none"}, "notes_on_the_results": {"notes": ["By Löwdin's projections, Br1's p orbital along the axis of Vzz holds 1.60 electrons, and the two across it 1.92 each on average; Br2's p orbital along the axis of Vzz holds 1.58 electrons, and the two across it 1.89 each on average; Br3's p orbital along the axis of Vzz holds 1.93 electrons, and the two across it 1.70 each on average. These counts move charge from anions to cations, so they compare only between sites with like neighbours, and to about 0.03 electron. In our tests such counts followed large changes of a gradient, but not always those of about 10%.", "Where the asymmetry is near 1, Vzz's sign and axis say little.", "The remaining notes are on the crystal's structure and ground state.", "The crystal lies 29 meV per atom above another structure of this formula, one built by analogy in space group Ima2."]}, "run_times": {"this_property": ["r²SCAN+rVV10 single point with electric field gradients (16 atoms, 80 k-points): 11 s on 16 vCPUs (Intel Xeon).", "r²SCAN+rVV10 single point (16 atoms, 80 k-points): 15 s on 16 vCPUs (Intel Xeon).", "Together these used 6.9 vCPU-minutes."]}}